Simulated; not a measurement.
{"property": "capture of carriers at a defect's level", "host": "monoclinic HfO₂", "formula": "HfO2", "space_group": "P2_1/c", "defect": "an interstitial B", "symbol": "B_i", "level": "(-1/-2)", "series": ["Capture at the levels of B_i in monoclinic HfO₂", "Capture at the (-1/-2) level of B_i in monoclinic HfO₂, alone and with a neighbouring defect", "Capture at the (-1/-2) level of interstitials in monoclinic HfO₂", "Capture at the (-1/-2) level of interstitial B, in several hosts"], "method": "Every value is calculated by DFT, and not measured, in our plane-wave PAW DFT code. Each is under its method's name: the screened hybrid HSE06; DD-r²SCAN, which is r²SCAN with a share of 1/ε∞ = 0.22 of unscreened exact exchange; the middle-range hybrid HISS; or plain r²SCAN, whose gap is too narrow. The cell has 144 sites, on r²SCAN's lattice, with one mean-value k-point and smooth cutoffs centred on 510 eV (HSE06 and HISS) and 540 eV (DD-r²SCAN and r²SCAN). Each charge's start came from a search of many sites, shapes and spins in r²SCAN and HSE06. HSE06 relaxed those starts. To find two states that a downhill path joins, one charge's structure is then given the other charge and relaxed. Each method relaxed both states at those spins, and followed each along the line through the minima, with closed shells kept unpolarised. Lower electronic states were searched for at both minima's structures, and not at the other points. The points take a looser SCF tolerance than the default, which moved a test's energy by under 0.2 meV. Where the carrier leaves its orbital on the defect, the difference of the two curves is extended as a straight line. Levels have Kumagai and Oba's correction (Phys. Rev. B 89, 195205), and count from that method's own band edges. The ions beyond the cell are added, as a second vibration that a point charge displaces, to the relaxation energies, Huang–Rhys factors, light, barriers and cross-sections. Cross-sections follow Alkauskas, Yan and Van de Walle (Phys. Rev. B 90, 075202), on each method's anharmonic curves. All take HSE06's electron–phonon coupling with the bands within 26 meV of the edge, uncorrected for the cell's charge, and a point charge's Sommerfeld factor at HSE06's harmonic mean mass. That analysis is by our own code. There is no spin–orbit coupling, dispersion term, vibrational entropy or narrowing of the gap by vibrations.", "lab_check": {"result": "This kind missed most of the marks that were set before it was compared with measurements. Only its levels passed. The figures are HSE06's, mostly for Si, Ge and GaN, and no gate oxide or silicon nitride was checked.", "levels": "Passed in HSE06 and DD-r²SCAN, and missed in the other two. 55 of 57 were found, and missed by 0.13 eV on average (10% of the gap), and by up to 0.67. DD-r²SCAN's missed by 0.13, HISS's by 0.18 and r²SCAN's by 0.28. Differences within a host missed by 0.14 eV, which is 90% of their mean size, though those over 0.2 eV had the right sign in 93% of pairs. The only three in oxides (Ga₂O₃ and ZnO) were all about 0.4 eV too shallow (34 to 71% of their depth). HSE06's gaps of GaN and AlN are 8% too narrow, and the other hybrids' 5 to 16% too wide. Oxides' gaps may be further off.", "relaxation_energies": "Missed. 20 were too large by 0.17 eV on average (53% of the measured mean), as an offset and not a factor, and the other hybrids' were larger still. In GaN about 0.07 eV of that comes from how the measured ones are defined. Changes within a host were good to 28%, and those over 0.1 eV had the right sign in 96% of pairs. Ten phonon energies were 37% too low, largely as they leave out the ions beyond the cell.", "light": "Missed. All 16 energies were too low, by 0.45 eV on average (17%; DD-r²SCAN's missed by 12% and HISS's by 11%) and by up to 1.3 in ZnO, though changes over 0.2 eV within a host all had the right sign. Ten widths in GaN were within 11% on average, but their order was unreliable.", "cross_sections": "Missed badly. 30 of 44 got a value. The 16 that release under three times their relaxation energy were off by a median factor of 10, and by up to 10⁵. The other 14 were off by a median factor of about 6,000, and by up to 10¹⁰ or more, nearly all too low, as were all 7 at attractive centres.", "barriers": "Missed. The cross-sections' own had a value for only 11, which missed by 0.02 eV on average, or as much as their size. Of the 16 classical barriers on the curves, 8 were under 0.1 eV, and the rest were 0.12 to 2.3 eV. So a high barrier or a small cross-section here doesn't show that the real capture is slow."}, "known_error": "A random sample, of 69 levels of 25 defects, was repeated in HSE06 in a cell about twice as large, at one k-point. In gaps over 2 eV the levels moved by 0.3% of the gap on average, the relaxation energies by 1.5% of their mean and the barriers by 5% of theirs. In narrower gaps those were 1.3%, 7% and 27%, the last mostly in a few cases. Cross-sections typically moved under twofold, but at worst by over 10⁵ (in Ge). By the later, fuller set of those repeats, about one in nine distances between the minima, and one in seven Huang–Rhys factors, moved by 10% or more. Searching 26 crossings in all coordinates changed their barriers by about 20% of their mean, and lowered 5 by over 0.1 eV. In a small cell, VASP's HSE06 repeated 172 sums of the two relaxation energies to 0.3% of their mean in the wider gaps, and to 0.5% in the narrower. In one more it ended in another electronic state, and was 55% higher. A barrier that rests on an extended curve is rough. Searching 47 defects again, with three times the random moves, found a state that was over 0.1 eV lower at 5 of their 154 stable charges (3%), all in oxides.", "definitions": "Q is the mass-weighted distance along the straight line from the higher charge's minimum (x = 0) to the lower's (x = 1). A charge's relaxation energy is its energy at the other's structure above its own minimum. Its phonon energy is from the cell's curvature along Q about that minimum, and its Huang–Rhys factor counts the phonons in its relaxation. A barrier on the curves is the least classical energy at which the two states meet, with the carrier at its band's edge. Tunnelling or a crossing off the line can make a real activation energy far lower, and a repulsive centre's field adds to it. Marcus's is (released − λ)²/4λ, for the mean relaxation energy λ, where the two are within twofold. A capture is inverted if it releases more than the final charge's relaxation energy. Light's energies are vertical ones, between the level and that band's edge. They're given where they lie in the gap and both charges keep the carrier on the defect, and don't show that it glows. A width is at half height, for a Gaussian. It takes one vibration along the line for all those in the cell, and so is narrower than they would give wherever soft and stiff ones both take part. A cross-section is for direct capture by many phonons alone, into one final structure, and is the coefficient over √(3kT/m), with the density-of-states mass. It leaves out capture through excited or hydrogen-like states, other vibrations, Auger capture and light, so a real one can be far larger. The carrier is taken to be in its band, though many oxides trap holes by themselves. A host's atom between the sites, with an empty site beside it, has sometimes just swung aside by about 1 Å, with its bonds whole. A small v is a vacancy.", "notes_with_values_in_HSE06_unless_they_name_another_method": ["In this host HSE06 traps a hole with no defect, about 0.11 eV from its band's edge. So a defect binds one only by as much as its level is deeper than that.", "Some of these results are doubtful; see the notes after them."], "band_gap_eV": {"HSE06": 5.72, "DD-r²SCAN": 6.58, "HISS": 6.58, "r²SCAN": 4.59}, "level_above_valence_band_eV": {"HSE06": 5.1, "DD-r²SCAN": 5.57, "HISS": 5.82, "r²SCAN": 4.3}, "distance_between_the_minima_u½Å": {"HSE06": 3.47, "DD-r²SCAN": 3.46, "HISS": 3.43, "r²SCAN": 3.49}, "longest_move_of_an_atom_Å": {"HSE06": 0.4, "DD-r²SCAN": 0.41, "HISS": 0.41, "r²SCAN": 0.42}, "part_of_each_relaxation_energy_from_ions_beyond_the_cell_eV": 0.28, "states": [{"charge": -1, "net_spin_μB": 0, "structure_in_HSE06": "One B lies between the sites, with 1 O at 1.40 Å and 3 Hf at 2.30 to 2.42 Å.", "relaxation_energy_eV": {"HSE06": 1.49, "DD-r²SCAN": 1.59, "HISS": 1.63, "r²SCAN": 1.44}, "phonon_energy_meV": {"HSE06": 29, "DD-r²SCAN": 31, "HISS": 31, "r²SCAN": 29}, "Huang_Rhys_factor": {"HSE06": 45.0, "DD-r²SCAN": 46.0, "HISS": 46.0, "r²SCAN": 44.0}}, {"charge": -2, "net_spin_μB": 1, "structure_in_HSE06": "One B lies between the sites, with 1 O at 1.48 Å and 5 Hf at 2.26 to 2.83 Å.", "relaxation_is_a_rough_one_from_an_extended_curve_in": "HSE06, DD-r²SCAN, HISS and r²SCAN", "relaxation_energy_eV": {"HSE06": 1.39, "DD-r²SCAN": 1.48, "HISS": 1.52, "r²SCAN": 1.4}, "phonon_energy_meV": {"HSE06": 33, "DD-r²SCAN": 34, "HISS": 34, "r²SCAN": 31}, "Huang_Rhys_factor": {"HSE06": 37.0, "DD-r²SCAN": 39.0, "HISS": 39.0, "r²SCAN": 39.0}}], "electron_capture": {"reaction": "B_i(-1) + e⁻ → B_i(-2)", "centre": "repulsive", "energy_released_eV": {"HSE06": 0.62, "DD-r²SCAN": 1.01, "HISS": 0.75, "r²SCAN": 0.29}, "barrier_rests_on_an_extended_curve_in": "DD-r²SCAN and r²SCAN", "barrier_on_the_curves_eV": {"DD-r²SCAN": 0.04}, "Marcus's_barrier_eV": {"HSE06": 0.12, "DD-r²SCAN": 0.04, "HISS": 0.11, "r²SCAN": 0.23}, "absorbed_light_that_frees_the_carrier_eV": {"HSE06": 2.11, "DD-r²SCAN": 2.6, "HISS": 2.38, "r²SCAN": 1.73}, "direct_multiphonon_cross_section_at_300_K_cm²": {"HSE06": 1.6e-18, "DD-r²SCAN": 3.7e-17, "HISS": 2.6e-18, "r²SCAN": 2.2e-20}, "its_range_among_the_hybrids_in_decades": 1.4, "in_HSE06": {"coupling_eV_per_u½Å": 0.028, "coupling_taken_at": "B_i(-2)", "Sommerfeld_factor_at_300_K": 0.009, "coefficient_at_300_K_cm³_per_s": 1.5e-11, "cross_section_cm²": {"150 K": 4.5e-20, "450 K": 8.1e-18}, "its_activation_energy_near_300_K_eV": 0.12}}, "hole_capture": {"reaction": "B_i(-2) + h⁺ → B_i(-1)", "centre": "attractive", "energy_released_eV": {"HSE06": 5.1, "DD-r²SCAN": 5.57, "HISS": 5.82, "r²SCAN": 4.3}, "barrier_rests_on_an_extended_curve_in": "HSE06, DD-r²SCAN and HISS", "barrier_on_the_curves_eV": {"HSE06": "over 2.5", "DD-r²SCAN": "over 2.5", "HISS": "over 2.5", "r²SCAN": "not found, as too few points count"}, "Marcus's_barrier_eV": {"HSE06": 2.33, "DD-r²SCAN": "over 2.5", "HISS": "over 2.5", "r²SCAN": 1.45}, "emitted_light_eV": {"HSE06": 3.61, "DD-r²SCAN": 3.98, "HISS": 4.19, "r²SCAN": 2.85}, "its_width_at_0_K_eV": {"HSE06": 0.55, "DD-r²SCAN": 0.57, "HISS": 0.58, "r²SCAN": 0.54}, "doubts_on_the_cross_section": "In HSE06 the capture releases over three times its relaxation energy, where one vibration gives far too little, and other routes usually take over. An attractive centre often captures much faster through its hydrogen-like states.", "direct_multiphonon_cross_section_at_300_K_cm²": {"HSE06": "under 1e-24", "DD-r²SCAN": "under 1e-24", "HISS": "under 1e-24"}, "in_HSE06": {"coupling_eV_per_u½Å": 0.018, "coupling_taken_at": "B_i(-2)", "Sommerfeld_factor_at_300_K": 30.0}}, "agreement_between_methods": {"the_level_lies": {"in the gap's upper half": "HSE06, DD-r²SCAN, HISS and r²SCAN"}, "the_lower_barrier_on_the_curves_is": {"the electron's": "HSE06, DD-r²SCAN and HISS"}, "the_electron's_capture_is": {"not inverted": "HSE06, DD-r²SCAN, HISS and r²SCAN"}, "the_hole's_capture_is": {"inverted": "HSE06, DD-r²SCAN, HISS and r²SCAN"}, "range_of_λ_among_the_hybrids_as_percent_of_its_mean": 9}, "atoms_in_HSE06": {"orbital_that_takes_the_carrier": "By Löwdin's projections at x = 0.5 and one k-point, which can make like atoms differ, it has 36% on B1 (mostly p), 12% on Hf4 (mostly d), 10% on Hf1 (mostly d) and 8% on O1 (mostly p), and 2% on the half of the atoms that is furthest from the defect.", "bonds_and_near_distances_that_change_most_Å_from_-1_to_-2": ["Hf4–B1 3.039 → 2.559", "Hf5–B1 3.111 → 2.830", "Hf3–B1 2.425 → 2.652", "O5–Hf7 2.315 → 2.121", "Hf4–O6 2.191 → 2.289", "Hf6–O7 2.236 → 2.326"], "columns": "atom | place at x = 0, in Å from the defect's middle | move to x = 1, in Å | moments at x = 0 and 1, in μB | Bader charges likewise", "nearest_atoms": ["B1 | 0.00 0.00 0.00 | 0.16 0.08 0.36 | 0.00 0.31 | 0.03 -0.42", "O1 | -0.48 -0.73 1.09 | -0.06 -0.21 0.08 | 0.00 0.10 | -1.55 -1.52", "Hf1 | -2.10 0.59 0.73 | 0.10 0.00 -0.01 | 0.00 0.07 | 2.56 2.51", "Hf2 | 0.95 -2.11 0.24 | -0.04 0.01 0.00 | 0.00 0.02 | 2.59 2.58", "O2 | 0.19 -1.62 -1.69 | 0.01 -0.01 -0.02 | 0.00 0.03 | -1.34 -1.35", "Hf3 | 1.17 0.13 -2.12 | -0.01 -0.03 0.02 | 0.00 0.05 | 2.67 2.69", "O3 | -1.12 2.42 0.21 | -0.09 0.06 -0.03 | 0.00 0.00 | -1.36 -1.36", "O4 | 1.97 1.66 -0.86 | -0.02 -0.01 0.01 | 0.00 0.00 | -1.41 -1.41", "O5 | 1.40 1.63 1.73 | 0.15 0.15 0.10 | 0.00 0.06 | -1.42 -1.41", "Hf4 | 0.41 0.12 3.01 | -0.01 0.02 -0.10 | 0.00 0.18 | 2.76 2.66", "Hf5 | 2.98 0.52 0.73 | -0.05 -0.01 0.03 | 0.00 0.05 | 2.75 2.72", "Hf6 | 0.77 3.16 0.34 | -0.04 -0.06 0.01 | 0.00 0.01 | 2.76 2.76", "O6 | 1.52 -0.91 4.59 | 0.02 -0.01 -0.01 | 0.00 0.01 | -1.41 -1.41", "O7 | 1.95 4.15 1.96 | 0.01 0.06 0.01 | 0.00 0.00 | -1.41 -1.40", "Hf7 | 2.62 2.71 3.37 | 0.01 0.02 0.02 | 0.00 0.01 | 2.77 2.76"]}, "curves_in_HSE06": {"columns": "x | Q in u½Å | the cell's energy in eV above its own minimum, of B_i(-1) | of B_i(-2). Brackets mark a point that the curve leaves out, as one charge's electrons are changing their state there or before it, and a dash one that wasn't obtained.", "points": ["-1.35 | -4.69 | 2.605 | (3.449)", "-1.01 | -3.51 | 1.414 | (2.277)", "-0.68 | -2.36 | 0.615 | (1.497)", "-0.34 | -1.18 | 0.148 | (1.045)", "0.00 | 0.00 | 0.000 | (0.909)", "0.25 | 0.87 | 0.076 | 0.666", "0.50 | 1.74 | 0.302 | 0.327", "0.75 | 2.61 | 0.677 | 0.089", "1.00 | 3.47 | 1.206 | 0.000", "1.32 | 4.59 | 2.126 | 0.171", "1.59 | 5.52 | 3.152 | 0.630", "1.85 | 6.44 | 4.446 | 1.436", "2.11 | 7.32 | (6.063) | 2.641"]}, "host_crystal": {"primitive_cell_Å": ["5.1136 0.0000 -0.0068", "0.0000 5.1816 0.0000", "-0.8647 0.0000 5.2237"], "supercell_matrix": [[-1, 2, -1], [1, 2, 1], [2, -1, -1]], "nearest_image_Å": 12.4, "means_over_directions_in_r²SCAN": {"optical_permittivity": 4.55, "static_permittivity": 17.6, "mean_longitudinal_optical_phonon_meV": 83}, "masses_of_one_band_and_valley_in_HSE06": {"electron": {"density_of_states": 1.6, "harmonic_mean": 1.3}, "hole": {"density_of_states": 3.1, "harmonic_mean": 2.7}}}, "notes_on_the_results": {"notes_with_values_in_HSE06_unless_they_name_another_method": ["At the other charge's structure B_i(-1) has a lower electronic state than the one whose values are given: by 0.07 eV in DD-r²SCAN (net spin 0 μB).", "B_i(-2) is never the lowest charge (a negative U), by at least 0.18 eV: -1 and -3 are equal at 4.93 eV from the valence band's edge."]}, "run_times": ["HSE06 relaxation and search for lower electronic states in our DFT code, 3 runs (145 atoms): 33 to 37 s each on one H200.", "HSE06 in our DFT code: both charges' relaxations, the points of both curves, and the searches for lower electronic states (145 atoms): 281 s on one H200.", "HSE06 relaxation of the perfect supercell, and band edges in the primitive cell, in our DFT code (144 atoms): 19 s on one H200.", "HSE06 electron–phonon couplings with the band edges in our DFT code (145 atoms): 114 s on one H200.", "DD-r²SCAN in our DFT code: both charges' relaxations, the points of both curves, and the searches for lower electronic states (145 atoms): 350 s on one H200.", "DD-r²SCAN relaxation of the perfect supercell, and band edges in the primitive cell, in our DFT code (144 atoms): 17 s on one H200.", "HISS in our DFT code: both charges' relaxations, the points of both curves, and the searches for lower electronic states (145 atoms): 371 s on one H200.", "HISS relaxation of the perfect supercell, and band edges in the primitive cell, in our DFT code (144 atoms): 49 s on one H200.", "r²SCAN in our DFT code: both charges' relaxations, the points of both curves, and the searches for lower electronic states (145 atoms): 1,643 s on 32 vCPUs (Intel Xeon).", "r²SCAN relaxation of the perfect supercell, and band edges in the primitive cell, in our DFT code (144 atoms): 20 s on 32 vCPUs (AMD EPYC)."]}